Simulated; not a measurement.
{"property": "core-level binding energies and their shifts (XPS)", "surface": "bare α-Al₂O₃(0001)", "species": "What this step leaves on the surface.", "step": "Dissociative adsorption, on bare α-Al₂O₃(0001): HfCl₄ dissociates at its bond to Cl", "equation": "HfCl₄ → HfCl₃* + Cl*", "notation": "A star marks what is bound to the surface.", "molecules": ["HfCl₄, hafnium tetrachloride"], "structure_from": "r²SCAN+rVV10 in our DFT code relaxed it, after a search with a learned potential. In that functional the step's energy is -4.51 eV, where a negative one is downhill. That doesn't show that the step occurs, and the product may have lower forms.", "series": ["Core levels after a step on several surfaces: HfCl₄ dissociates at its bond to Cl, changing the surface", "Core levels after a step on bare α-Al₂O₃(0001): MCl₄ dissociates at its bond to Cl, changing the central atom M", "Core levels after a step on bare α-Al₂O₃(0001): HfL₄ dissociates at its bond to L, changing the ligand L", "Core levels after a step on bare α-Al₂O₃(0001): HfCl₄ loses one Cl after another, the first as it arrives from the gas, changing the number of ligands already lost"], "slab": "The slab was cut from the bulk crystal, with 4 Al–O₃–Al layers, of which the lowest is held. Its back is bare and relaxed. Here its cell has 56 Al, 84 O, Hf and 4 Cl in all, on 1.37 nm², which makes 0.73 of the added species per nm².", "definition": "A binding energy is the energy that takes one electron out of that atom's core shell, with the other electrons relaxed and the nuclei held, as in the main line of an X-ray photoelectron spectrum (XPS). It counts from the clean face's vacuum level, with the substrate's own lines held where they are on the clean face, as spectra are aligned in practice. A measured spectrum counts from the sample's Fermi level, and so lies several eV lower, so it's the distances between the lines here, the substrate's included, that compare with one. A shift is this line less the other, so that a positive one is a higher binding energy. Its initial-state part is the change in the depth of the shell's Kohn–Sham level without a hole, and its final-state part is the rest, which is negative where the hole is better screened. Satellites, multiplets and vibrations are left out.", "method": "Plane-wave PAW DFT in VASP 6.6.1, in r²SCAN, HSE06 and PBEsol, all on that one structure, with a cutoff of 450 eV, real-space projectors, Gaussian smearing of 0.05 eV, the Γ point, and the Coulomb kernel cut off across the vacuum. The PAW files are Al_GW, O, Hf_sv_GW and Cl_GW. Each energy is the difference of two self-consistent total energies, with and without the hole (ΔSCF). The hole is spherical and has no spin, and the rest of the core is frozen. The runs have no spin. The electron leaves the slab. Our own classical correction turns the thin slab, with a hole in every cell, into a thick solid with one hole. It treats the hole as a charge in a layered dielectric (after Komsa and Pasquarello, Phys. Rev. Lett. 110, 095505, 2013), whose permittivity is the slab's own answer to a field in r²SCAN. With a hole the bands' fillings are held, with few or no empty bands, so VASP's warnings of too few bands and of their order are expected. The energy is minimised until a step gains under 3 meV, or for at most 16 steps (twice, if those still gain over 30), in PBEsol from the ground state's orbitals, and then in each other functional from the last one's. That aims at the state which grows out of the ground state, though where the hole pulls an empty level down, electrons can drift into it. Charges are Bader's, from critic2, and count the hole's own. They're only a rough guide to a shift, since a hole makes its atom's basin swell, and the border between two atoms of one element moves easily. So a species' gain of Bader electrons overstates what the hole draws from the slab, most of all where its atom is bonded to the surface. A bond here is a distance within about 0.4 Å of the sum of two covalent radii.", "scale": "The calculation gives only differences, so each functional is made to match one measured line of each element, which no shift depends on: Hf 4f7/2 at 14.2 eV from the Fermi level in hafnium (as given by the X-Ray Data Booklet), with HSE06 made to match r²SCAN on HfCl4 gas instead; Cl 2p3/2 at 207.39 eV in HCl gas (as given by Beach, 1985); O 1s at 539.9 eV in H2O gas (as given by Ozaki et al., 2016); Al 2p3/2 at 72.7 eV from the Fermi level in aluminium (as given by Preobrajenski et al., 2021), with HSE06 made to match r²SCAN on AlCl3 gas instead. ", "known_errors": "Our lab check was on OH, water and small molecules on oxides, half of them on TiO₂. r²SCAN missed 14 measured shifts between two lines of one element in one sample by 0.30 eV on average, or 11% of their mean size (HSE06 by 0.31 eV and PBEsol by 0.29 eV), and by 1.1 at most, and had the right sign in 14 of the 14 of 0.2 eV or more. It missed 4 distances between lines of unlike elements by 0.34 eV on average, or 0.16% (HSE06 by 0.26 eV and PBEsol by 0.53 eV), and by 0.5 at most. That met our own marks. It had no case like this one, with such a species on this sort of substrate, so these values' errors may be larger. A transition metal's own line in a compound is less sure: r²SCAN missed 6 measured shifts of Ti, Cr, Fe and Co between gases by 0.45 eV on average, or 18% (HSE06 by 0.30 eV). The scale of Hf and Al is set in a metallic crystal, and carries over to other materials less well. On such scales r²SCAN's binding energies of gases were off from measurements by -0.1 to +0.1 eV for Sn, -1.2 to -0.3 eV for Ti, -1.1 to -0.3 eV for Cr, +0.3 to +0.4 eV for Fe and +0.2 to +0.9 eV for Co (at most 0.3%), and no other element was tested. A distance between such a line and another element's has that error too, and shifts between like compounds should be surer. On the molecules by which we chose the PAW files, r²SCAN's shifts differed on average from those of all-electron PySCF, whose whole core relaxes, by 0.04 eV for Hf (2%; 3 molecules; 0.25 eV in the final-state part alone), 0.09 eV for Cl (3%; 7 molecules; 0.03 eV in the final-state part alone), 0.03 eV for O (2%; 8 molecules; 0.05 eV in the final-state part alone) and 0.15 eV for Al (6%; 6 molecules; 0.09 eV in the final-state part alone). In tests on a few insulators and semiconductors, a line moved by 0.03 eV on average and 0.16 at most with the holes twice as far apart, at the same coverage (21 holes, in PBEsol); by 0.03 eV on average and 0.10 at most with a thicker slab (9 holes, in PBEsol); by 0.01 eV on average and 0.08 at most with a finer k-mesh (15 holes, in PBEsol); by 0.03 eV on average and 0.13 at most with a cutoff of 600 eV and exact projectors (9 holes, in r²SCAN). Between our thin slabs of one compound, the distance of the substrate's own lines from each other varies by up to about 0.4 eV (0.7 in SrTiO₃). No shift of a surface species from a free molecule was checked against measurements, and such a one also has the error of the face's vacuum level. The lines are for this coverage, and include the field of the species in the other cells. In three PBEsol tests outside metals, a quarter of the coverage moved a line by 0.14 to 0.37 eV, or 14 to 27% of the species' change to the vacuum level. A line also depends on its structure: bonds 0.02 Å shorter moved one molecule's Hf 4f by 0.22 eV.", "doubts_on_the_structure": ["Each line's atom is described by its bonds in the structure that was used."], "not_calculated": "The lines of 2 further sorts of atom in or beside the species.", "substrate": {"about": "Its own lines are of a hole on one atom near the clean slab's middle, which is only 3 Å under its outermost atoms, moved by their initial-state shifts to the mean of that element's atoms there.", "binding_energy_eV": {"Al 2p3/2": {"r²SCAN": 78.69, "HSE06": 78.57, "PBEsol": 78.47}, "O 1s": {"r²SCAN": 535.34, "HSE06": 535.24, "PBEsol": 535.46}}, "electronic_permittivity_in_the_slab's_middle_in_r²SCAN": 3.2, "change_of_the_vacuum_level_from_the_clean_face's_in_r²SCAN_eV": 1.37}, "lines": [{"line": "Hf 4f7/2", "atom": "Hf1", "which_is": "Hf in Cl3Hf, bonded to 3 Cl, and to 3 O of the surface", "atoms_like_it_with_itself": 1, "bond_lengths_ang": {"Cl": [2.32, 2.6, 2.67], "surface O": [2.01, 2.09, 2.2]}, "height_over_the_clean_face's_outermost_heavy_atom_ang": 1.4, "binding_energy_eV": {"r²SCAN": 22.41, "HSE06": 22.42, "PBEsol": 22.01}, "shifts": [{"from": "free HfCl4's Hf bonded to 4 Cl", "eV": {"r²SCAN": -1.85, "HSE06": -1.84, "PBEsol": -1.88}, "initial-state_part_in_r²SCAN_eV": -0.82, "final-state_part_in_r²SCAN_eV": -1.03}], "in_r²SCAN": {"bader_charge_without_and_with_the_hole_e": [2.54, 2.58], "species'_gain_of_bader_electrons_with_the_hole": 0.48, "correction_for_the_hole's_images_already_included_eV": 2.38}}, {"line": "Cl 2p3/2", "atom": "Cl2", "which_is": "Cl in Cl3Hf, bonded to Hf, and to Al of the surface", "atoms_like_it_with_itself": 1, "bond_lengths_ang": {"Hf": [2.67], "surface Al": [2.3]}, "height_over_the_clean_face's_outermost_heavy_atom_ang": 2.4, "binding_energy_eV": {"r²SCAN": 204.19, "HSE06": 204.18, "PBEsol": 204.23}, "shifts": [{"from": "free HfCl4's Cl bonded to Hf", "eV": {"r²SCAN": -1.94, "HSE06": -1.97, "PBEsol": -1.91}, "initial-state_part_in_r²SCAN_eV": -1.1, "final-state_part_in_r²SCAN_eV": -0.84}], "in_r²SCAN": {"bader_charge_without_and_with_the_hole_e": [-0.75, 0.01], "species'_gain_of_bader_electrons_with_the_hole": 0.21, "correction_for_the_hole's_images_already_included_eV": 2.45}}, {"line": "Cl 2p3/2", "atom": "Cl3", "which_is": "Cl in Cl3Hf, bonded to Hf, and to Al of the surface", "atoms_like_it_with_itself": 1, "bond_lengths_ang": {"Hf": [2.6], "surface Al": [2.24]}, "height_over_the_clean_face's_outermost_heavy_atom_ang": 2.5, "binding_energy_eV": {"r²SCAN": 204.76, "HSE06": 204.76, "PBEsol": 204.77}, "shifts": [{"from": "free HfCl4's Cl bonded to Hf", "eV": {"r²SCAN": -1.37, "HSE06": -1.39, "PBEsol": -1.37}, "initial-state_part_in_r²SCAN_eV": -0.58, "final-state_part_in_r²SCAN_eV": -0.79}], "in_r²SCAN": {"bader_charge_without_and_with_the_hole_e": [-0.73, 0.03], "species'_gain_of_bader_electrons_with_the_hole": 0.21, "correction_for_the_hole's_images_already_included_eV": 2.45}}, {"line": "Cl 2p3/2", "atom": "Cl4", "which_is": "Cl, bonded to Al of the surface", "atoms_like_it_with_itself": 1, "bond_lengths_ang": {"surface Al": [2.12]}, "height_over_the_clean_face's_outermost_heavy_atom_ang": 2.7, "binding_energy_eV": {"r²SCAN": 202.66, "HSE06": 202.63, "PBEsol": 202.75}, "shifts": [{"from": "free HfCl4's Cl bonded to Hf", "eV": {"r²SCAN": -3.46, "HSE06": -3.52, "PBEsol": -3.39}, "initial-state_part_in_r²SCAN_eV": -3.06, "final-state_part_in_r²SCAN_eV": -0.4}], "in_r²SCAN": {"bader_charge_without_and_with_the_hole_e": [-0.83, 0.04], "species'_gain_of_bader_electrons_with_the_hole": 0.14, "correction_for_the_hole's_images_already_included_eV": 2.51}}, {"line": "Cl 2p3/2", "atom": "Cl5", "which_is": "Cl in Cl3Hf, bonded to Hf", "atoms_like_it_with_itself": 1, "bond_lengths_ang": {"Hf": [2.32]}, "height_over_the_clean_face's_outermost_heavy_atom_ang": 3.2, "binding_energy_eV": {"r²SCAN": 203.43, "HSE06": 203.42, "PBEsol": 203.49}, "shifts": [{"from": "free HfCl4's Cl bonded to Hf", "eV": {"r²SCAN": -2.7, "HSE06": -2.73, "PBEsol": -2.64}, "initial-state_part_in_r²SCAN_eV": -1.74, "final-state_part_in_r²SCAN_eV": -0.96}], "in_r²SCAN": {"bader_charge_without_and_with_the_hole_e": [-0.58, 0.12], "species'_gain_of_bader_electrons_with_the_hole": 0.24, "correction_for_the_hole's_images_already_included_eV": 2.52}}, {"line": "O 1s", "atom": "O6", "which_is": "surface O bonded to 3 Al, and to Hf of the species", "atoms_like_it_with_itself": 2, "bond_lengths_ang": {"Al": [1.78, 1.86, 2.03], "species Hf": [2.09]}, "height_over_the_clean_face's_outermost_heavy_atom_ang": -0.2, "binding_energy_eV": {"r²SCAN": 536.13, "HSE06": 536.08, "PBEsol": 536.23}, "shifts": [{"from": "the substrate's own line", "eV": {"r²SCAN": 0.79, "HSE06": 0.85, "PBEsol": 0.77}, "initial-state_part_in_r²SCAN_eV": 0.76, "final-state_part_in_r²SCAN_eV": 0.03}], "in_r²SCAN": {"bader_charge_without_and_with_the_hole_e": [-1.57, -0.93], "range_of_the_like_atoms'_initial-state_shifts_from_this_one_eV": [0.0, 0.21], "correction_for_the_hole's_images_already_included_eV": 2.26}}, {"line": "Al 2p3/2", "atom": "Al7", "which_is": "surface Al bonded to 3 O, and to Cl of the species", "atoms_like_it_with_itself": 1, "bond_lengths_ang": {"O": [1.76, 1.77, 1.77], "species Cl": [2.12]}, "height_over_the_clean_face's_outermost_heavy_atom_ang": 0.5, "binding_energy_eV": {"r²SCAN": 77.81, "HSE06": 77.73, "PBEsol": 77.71}, "shifts": [{"from": "the substrate's own line", "eV": {"r²SCAN": -0.89, "HSE06": -0.84, "PBEsol": -0.77}, "initial-state_part_in_r²SCAN_eV": -1.19, "final-state_part_in_r²SCAN_eV": 0.3}], "in_r²SCAN": {"bader_charge_without_and_with_the_hole_e": [2.47, 2.9], "correction_for_the_hole's_images_already_included_eV": 2.3}}, {"line": "Al 2p3/2", "atom": "Al8", "which_is": "surface Al bonded to 3 O, and to Cl of the species", "atoms_like_it_with_itself": 2, "bond_lengths_ang": {"O": [1.73, 1.73, 1.75], "species Cl": [2.3]}, "height_over_the_clean_face's_outermost_heavy_atom_ang": 0.4, "binding_energy_eV": {"r²SCAN": 78.72, "HSE06": 78.66, "PBEsol": 78.58}, "shifts": [{"from": "the substrate's own line", "eV": {"r²SCAN": 0.02, "HSE06": 0.08, "PBEsol": 0.11}, "initial-state_part_in_r²SCAN_eV": -0.23, "final-state_part_in_r²SCAN_eV": 0.25}], "in_r²SCAN": {"bader_charge_without_and_with_the_hole_e": [2.47, 2.87], "range_of_the_like_atoms'_initial-state_shifts_from_this_one_eV": [0.0, 0.13], "correction_for_the_hole's_images_already_included_eV": 2.27}}, {"line": "O 1s", "atom": "O9", "which_is": "surface O bonded to 2 Al, and to Hf of the species", "atoms_like_it_with_itself": 1, "bond_lengths_ang": {"Al": [1.78, 1.85], "species Hf": [2.2]}, "height_over_the_clean_face's_outermost_heavy_atom_ang": 0.1, "binding_energy_eV": {"r²SCAN": 535.3, "HSE06": 535.24, "PBEsol": 535.43}, "shifts": [{"from": "the substrate's own line", "eV": {"r²SCAN": -0.03, "HSE06": 0.01, "PBEsol": -0.03}, "initial-state_part_in_r²SCAN_eV": 0.13, "final-state_part_in_r²SCAN_eV": -0.16}], "in_r²SCAN": {"bader_charge_without_and_with_the_hole_e": [-1.55, -0.9], "correction_for_the_hole's_images_already_included_eV": 2.25}}, {"line": "O 1s", "atom": "O10", "which_is": "surface O bonded to 5 Al", "atoms_like_it_with_itself": 2, "bond_lengths_ang": {"Al": [1.89, 1.99, 2.0, 2.03, 2.16]}, "height_over_the_clean_face's_outermost_heavy_atom_ang": -2.2, "binding_energy_eV": {"r²SCAN": 535.89, "HSE06": 535.79, "PBEsol": 536.01}, "shifts": [{"from": "the substrate's own line", "eV": {"r²SCAN": 0.56, "HSE06": 0.56, "PBEsol": 0.54}, "initial-state_part_in_r²SCAN_eV": 0.62, "final-state_part_in_r²SCAN_eV": -0.06}], "in_r²SCAN": {"bader_charge_without_and_with_the_hole_e": [-1.7, -0.99], "range_of_the_like_atoms'_initial-state_shifts_from_this_one_eV": [0.0, 0.12], "correction_for_the_hole's_images_already_included_eV": 2.13}}], "agreement_of_the_functionals": {"shifts_whose_sign_they_agree_on": 8, "shifts_whose_sign_they_disagree_on": 0, "other_shifts_within_0.1_eV_of_zero_in_one_or_more": 2, "their_mean_span": "0.07 eV, or 5% of the shifts' mean size"}, "clean_face's_top_atoms'_binding_energies_in_r²SCAN_eV": ["Al bonded to 3 O, 0.0 Å deep: 79.04", "O bonded to 3 Al, 0.1 Å deep: 535.48", "Al bonded to 6 O, 1.0 Å deep: 78.19", "Al bonded to 6 O, 1.3 Å deep: 78.65"], "structure": {"about": "In Å, with z along the outward normal. The atoms with lines are numbered, and the rest of the species and the slab's nearest atoms follow.", "cell_ang": [[12.576, 0.0, 0.0], [-6.288, 10.891, 0.0], [0.0, 0.0, 20.0]], "atoms": ["Hf1 0.00 0.00 0.00", "Cl2 -0.94 -2.28 1.04", "Cl3 -2.04 1.13 1.14", "Cl4 0.98 4.47 1.28", "Cl5 1.42 0.30 1.81", "O6 -1.11 0.84 -1.56", "Al7 0.99 4.54 -0.85", "Al8 -1.65 -3.16 -0.97", "O9 1.33 1.24 -1.25", "O10 2.10 -1.62 -3.55", "O -0.17 -3.82 -1.56", "O -2.92 -4.23 -1.47", "O -1.91 -1.55 -1.60", "O 0.77 6.14 -1.54", "O 2.50 3.95 -1.56", "O -0.27 3.50 -1.53", "Al -2.68 1.47 -0.98", "Al 1.98 -0.15 -2.16", "Al 0.08 2.01 -2.38", "Al 1.88 -0.12 -4.67", "Al 0.99 -2.78 -2.38", "Al 3.75 -2.23 -2.60", "O 0.63 -1.19 -1.50", "Al -0.88 -0.69 -2.86", "Al 0.96 -2.76 -4.99", "Al 2.83 2.59 -2.70", "O -0.38 -2.24 -3.72", "O 2.51 -3.16 -1.52", "O 0.44 0.43 -3.59", "O 3.48 -0.74 -1.54", "O 3.00 0.85 -3.49", "O -1.27 2.40 -3.68", "O 1.29 -4.14 -3.68", "O 0.79 -1.11 -5.86"]}, "run_times": ["the ground state of a slab in VASP, in PBEsol and then r²SCAN and then HSE06, with its answer to a field (145 atoms): 2,096 s on 16 vCPUs (Intel Xeon).", "a core hole of a slab in VASP, in PBEsol and then r²SCAN and then HSE06, 10 runs (145 atoms): 1,097 to 2,322 s each on 16 vCPUs (AMD EPYC, Intel Xeon)."]}